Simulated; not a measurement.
{"formula": "Sr2Pd3Ge", "space_group": "R-3m", "property": "plasma frequency and Fermi velocity", "method": {"name": "r²SCAN", "program": "The DFT code and BoltzTraP2 26.3.1", "known_error": "In our tests on 28 metals, its plasma frequencies missed the measured ones by 13% in the median and were mostly too high, most of all in the magnets Fe and FeSn, at 1.7 and 2.6 times the measured."}, "notes": ["BoltzTraP2 interpolated the bands from 489 irreducible k-points. The sums over the Fermi surface are at 300 K, without spin–orbit coupling. The plasma frequency is Drude's, unscreened. All electrons are taken to have one mean free path λ, which isn't calculated. Correlations that make electrons heavier are left out."], "values": {"plasma_frequency_eV": 4.27, "rms_fermi_velocity_1e5_m_per_s": 5.91, "resistivity_times_mean_free_path_1e-16_ohm_m2": 17.4, "lowest_plasma_frequency_eV": 3.61, "highest_plasma_frequency_eV": 5.36, "resistivity_times_mean_free_path_along_best_axis_1e-16_ohm_m2": 11.7, "resistivity_times_mean_free_path_along_worst_axis_1e-16_ohm_m2": 23.1}, "structure": {"cell": {"a": 5.766, "c": 12.725}, "sites": [["Sr", "6c", 0, 0, 0.3727], ["Pd", "9d", 0.5, 0, 0.5], ["Ge", "3a", 0, 0, 0]], "relaxed_in": "r²SCAN", "starting_structure": "a calculated one from the Alexandria database"}, "ground_state": {"method": "r²SCAN", "program": "dft", "energy_above_hull_meV_per_atom": 38, "magnetic_order": "none"}, "notes_on_the_results": {"notes": ["The plasma frequency is 3.61 eV in the ab plane and 5.36 along c, with a root mean square of 4.27. On their own k-mesh, these sums have 0.41 states per eV and atom at the Fermi level.", "The resistivity times λ is 23.1 × 10⁻¹⁶ Ω m² in the ab plane and 11.7 along c, with a harmonic mean of 17.4."]}, "run_times": {"this_property": ["r²SCAN single point with band energies, 2 runs (6 atoms, 432 k-points): 17 s (bands at 77 k-points) and 25 s (bands at 189 k-points) on 4 vCPUs (AMD EPYC).", "r²SCAN single point with band energies, 3 runs (6 atoms, 432 k-points): from 12 s (bands at 489 k-points) to 13 s (bands at 320 k-points) on 16 vCPUs (AMD EPYC), summing to 37 s.", "BoltzTraP2, band interpolation and Boltzmann transport, 3 runs (6 atoms, 4 bands): from 4 s (77 irreducible k-points) to 5 s (489 irreducible k-points) on 4 vCPUs (AMD EPYC), summing to 14 s.", "Together these used 14 vCPU-minutes."]}}